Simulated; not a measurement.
{"formula": "Ba2PtGe", "space_group": "R3m", "property": "relaxed structure and formation energy", "method": {"name": "r²SCAN+rVV10", "program": "our DFT code", "known_error": "On layered crystals in our tests, it missed measured formation enthalpies by 0.08 eV per atom and volumes by 1.9% on average. Its competing phases and elements may have used any of our builds. Put on one zero, their energies agreed within 0.13 meV per atom in nine of ten, but about one magnetic run in fifty ended in another state."}, "notes": ["A learned potential took the relaxation's first steps, and DFT finished it. No distortion of lower symmetry was looked for, except any that an order of spins or orbitals brings, so the crystal may be unstable against one.", "The values with spin–orbit coupling rest on a further run, with no atom moved. All the others leave it out. In our tests on six compounds, our DFT code and VASP differed by 0.01 eV per atom on average in the coupling's effect on the formation energy.", "The hull is built from a list of measured and predicted phases of these elements, in the same method. Most of those were relaxed by a learned potential and then loosely by DFT, which in a few left the potential's cell as it was.", "In our tests the cohesive energies of 22 transition metals missed by 0.4 eV per atom on average, and a compound carries its elements' errors in proportion.", "The states at the Fermi level are averaged over about 0.1 eV.", "A label such as Ba1 counts that element's sites, in the structure's order.", "The formation energy is relative to bcc Ba, fcc Pt and diamond Ge.", "Our list of phases has no other structure of this formula, so none was compared."], "structure": {"cell": {"a": 4.469, "c": 26.478}, "sites": [["Ba", "3a", 0, 0, 0], ["Ba", "3a", 0, 0, 0.1579], ["Pt", "3a", 0, 0, 0.4123], ["Ge", "3a", 0, 0, 0.7456]], "relaxed_in": "r²SCAN+rVV10", "before_relaxation": {"source": "a calculated one from the Alexandria database", "space_group": "R3m", "cell": {"a": 4.538, "c": 26.479}, "sites": [["Ba", "3a", 0, 0, 0], ["Ba", "3a", 0, 0, 0.1583], ["Pt", "3a", 0, 0, 0.4125], ["Ge", "3a", 0, 0, 0.7458]]}}, "values": {"formation_energy_eV_per_atom": -0.753, "energy_above_hull_meV_per_atom": 87, "cohesive_energy_eV_per_atom": 4.41, "band_gap_eV": 0.0, "states_at_fermi_level_per_eV_per_atom": 0.59, "unenhanced_sommerfeld_coefficient_mJ_per_K2_per_mol_of_atoms": 1.39, "density_g_per_cm3": 5.9, "volume_Å3_per_atom": 38.17, "magnetic_order": "none", "formation_energy_with_spin_orbit_eV_per_atom": -0.736, "band_gap_with_spin_orbit_eV": 0.0, "states_at_fermi_level_with_spin_orbit_per_eV_per_atom": 0.68, "dimensions_of_bonding": 2, "is_polar": true, "nearest_neighbours_Å": {"Pt–Ge": 2.58, "Ba–Ge": 3.32, "Ba–Pt": 3.32}, "neighbours": {"Ba1": "3 Pt at 3.32 Å and 3 Ge at 3.32 Å", "Ba2": "3 Ge at 3.32 Å and 3 Pt at 3.32 Å", "Pt": "3 Ge at 2.58 Å and 6 Ba at 3.32 Å", "Ge": "3 Pt at 2.58 Å and 6 Ba at 3.32 Å"}, "lowest_mixture_of_other_formulas": [{"formula": "Ba2Ge", "space_group": "Pnma", "share_of_atoms": 0.375, "formation_energy_eV_per_atom": -0.662, "structure_is_from": "the Materials Project"}, {"formula": "BaPtGe", "space_group": "P2_13", "share_of_atoms": 0.375, "formation_energy_eV_per_atom": -1.009, "structure_is_from": "the Materials Project"}, {"formula": "BaPt", "space_group": "P6_3/mmc", "share_of_atoms": 0.25, "formation_energy_eV_per_atom": -0.852, "structure_is_from": "the Materials Project"}], "energy_above_that_mixture_meV_per_atom": 87}, "notes_on_the_results": {"notes": ["The strongest bonds, judged by their lengths, form layers, and the shortest contact between those is Ba–Ba at 5.31 Å.", "No moments survive from a start with parallel spins. The first, coarse run had moments, which died in the relaxation."]}, "run_times": {"relaxation_and_ground_state": ["The learned potential PET-MAD, first guess at the structure, which DFT may not use (4 atoms): 11 s on 4 vCPUs (AMD EPYC).", "Our DFT code, r²SCAN+rVV10 single point, 3 runs (4 atoms): from 9 s (256 k-points, light settings) to 16 s (50 k-points, spin-polarised) on 4 vCPUs (AMD EPYC), summing to 39 s.", "Our DFT code, r²SCAN+rVV10 relaxation, 2 runs (4 atoms, 5 steps): 19 s (1,350 k-points) and 21 s (256 k-points, spin-polarised) on 16 vCPUs (AMD EPYC).", "Our DFT code, r²SCAN+rVV10 single point with band energies (4 atoms, 392 k-points, bands at 156 k-points): 24 s on 4 vCPUs (AMD EPYC).", "Our DFT code, r²SCAN+rVV10 single point with density of states (4 atoms, 1,323 k-points): 17 s on 16 vCPUs (AMD EPYC).", "Our DFT code, r²SCAN+rVV10+SOC single point with density of states (4 atoms, 1,323 k-points): 32 s on 16 vCPUs (AMD EPYC).", "Together these used 29 vCPU-minutes."]}}